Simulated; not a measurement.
{"formula": "AgHg2InS4", "space_group": "I-42m", "property": "piezoelectric response", "method": {"name": "r²SCAN+rVV10, from the Berry phases and stresses of strained cells, the Born charges and the vibrations at Γ, at 0 K, with the response to a field in r²SCAN", "program": "dft", "known_error": "In our tests of r²SCAN on three crystals like wurtzite, d₃₃ was 2 to 20% from the measured one, and a soft crystal's coefficients, or those whose electrons' and atoms' parts largely cancel, can be much further off."}, "notes": ["The coefficients are the independent ones of one domain, in Voigt's notation, with x along a and y in the plane of a and b. e is for a held strain, and d for a free crystal.", "The values leave out spin–orbit coupling.", "The remaining notes are on the crystal's structure and ground state.", "The ground state's two gaps alone don't show whether spin–orbit coupling has inverted the bands.", "r²SCAN+rVV10 puts Cu's and Ag's filled d levels too high, so such a compound's gap is typically 0.6 to 1.1 eV too narrow, and can close."], "caution": "Some of these results are doubtful; see the notes after them.", "structure": {"cell": {"a": 5.883, "c": 11.514}, "sites": [["Ag", "2a", 0, 0, 0], ["Hg", "4d", 0, 0.5, 0.25], ["In", "2b", 0, 0, 0.5], ["S", "8i", 0.2457, 0.2457, 0.3789]], "relaxed_in": "r²SCAN+rVV10", "starting_structure": "a calculated one from the Alexandria database"}, "values": {"largest_longitudinal_e_C_per_m2": null, "largest_longitudinal_d_pC_per_N": null, "largest_shear_d_pC_per_N": null, "size_of_hydrostatic_d_pC_per_N": null, "largest_longitudinal_g_mV_m_per_N": null, "largest_thickness_coupling_k2_percent": null, "largest_shear_thickness_coupling_k2_percent": null, "largest_clamped_film_e31f_C_per_m2": null, "largest_harvesting_figure_GPa": null, "e_C_per_m2": null, "d_pC_per_N": null}, "ground_state": {"method": "r²SCAN+rVV10", "program": "dft", "energy_above_hull_meV_per_atom": 23, "magnetic_order": "none"}, "notes_on_the_results": {"notes": ["The numbers that follow are only as calculated, and are too unsure to count as results. In r²SCAN+rVV10 the least direct gap is only 0.22 eV, which is too small for us to rely on the response to a field. The response to a field didn't converge with the k-points. The DFT code puts the error of ε∞ at 0.8.", "Piezoelectric stress coefficients, with x along a and y in the plane of a and b: e₁₄ = −0.68 and e₃₆ = −0.47 C/m². Strain coefficients, for a free crystal, as calculated but too unsure to count: d₁₄ = −35.4 and d₃₆ = −22.3 pC/N.", "Elastic constants, with the atoms free and no field: C₁₁ = 72.2, C₁₂ = 58.8, C₁₃ = 57.8, C₃₃ = 70.7, C₄₄ = 19.2 and C₆₆ = 21.0 GPa.", "The longitudinal e is largest in size along (x, y, z) = (0.58, 0.58, 0.58), at −0.70 C/m². Of that, +0.89 comes from the electrons with the atoms held, and −1.59 from the atoms' shifts.", "A plate's most nearly longitudinal thickness vibration has a coupling k² of up to 3.4%, with the plate's normal along (x, y, z) = (0.57, 0.57, 0.60). Along it, the static permittivity with the cell held is 17.6, and the stiffness against stretching is 89 GPa. A shear thickness vibration's k² is up to 12.5%, with the normal along the lattice's [110]. Its motion is along (x, y, z) = (0.00, 0.00, 1.00), with an e of 0.68 C/m² in size and a stiffness at zero field of 19.2 GPa. The static permittivity along that normal is 19.0.", "In a film that its substrate holds in the plane, the transverse coefficient e₃₁,f, which is the charge on its faces for a stretch in the plane, is up to 0.80 C/m² in size, with the film's normal along (x, y, z) = (0.56, 0.56, 0.61). With that normal, e₃₁,f is +0.80 C/m² for a stretch along (x, y, z) = (−0.43, −0.43, 0.80), against +0.69 for one across that. Of the +0.80, −0.92 comes from the electrons with the atoms held, and +1.72 from the atoms' shifts, to which the vibration at 208 cm⁻¹ (81% S and 12% In, by kinetic energy) gives +1.03. The harvesting figure e₃₁,f²/ε is up to 4.0 GPa, with the normal along (x, y, z) = (0.56, 0.56, 0.61), where the film's relative permittivity is 18.1.", "In size, the largest longitudinal d is 17.9 pC/N, along (x, y, z) = (0.58, 0.58, 0.58). The largest voltage coefficient g of a plate with electrodes on its faces, which is d over the free crystal's permittivity, both along its normal, is 103 mV m/N, along (x, y, z) = (0.56, 0.56, 0.62). The largest shear coefficient of any cut is 35.4 pC/N in size, with the field along a, and the shear in the plane normal to the field. The crystal isn't polar, so an equal pressure on all sides gives no polarisation."]}, "run_times": {"this_property": ["r²SCAN+rVV10 finite-difference Γ-point phonons with their ground state, 2 runs (8 atoms): 2.4 min (200 k-points) and 6.0 min (800 k-points) on 16 vCPUs.", "r²SCAN DFPT permittivity and Born charges with their ground state, 2 runs (8 atoms): 37 min (200 k-points, 4,992-point non-uniform k-mesh for the field's response in a reduced basis) and 49 min (800 k-points) on 32 vCPUs.", "r²SCAN+rVV10 single point with Berry-phase polarisation (8 atoms, 8×8×8 k-mesh): 41 s on 4 vCPUs (AMD EPYC).", "r²SCAN+rVV10 single point with Berry-phase polarisation, 4 runs (8 atoms, 8×8×8 k-mesh): 37 to 68 s each on 16 vCPUs, summing to 3.0 min.", "Together these used 49 vCPU-hours."]}}